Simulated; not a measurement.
{"formula": "BaSe", "space_group": "Pm-3m", "property": "large polarons", "method": {"name": "r²SCAN+rVV10, by Fröhlich's model and Feynman's solution of it, from the band masses, the Born charges and the vibrations at Γ, with the response to a field in r²SCAN", "program": "dft", "known_error": "In our tests on six simple semiconductors and halides, the electrons' coupling lay within 20% of the value that follows from measurements in five (listed by Devreese, arXiv:cond-mat/0004497) and was half of it in CuCl (whose measured phonon we took from memory), and holes, edges of d or f bands and compounds of Pb, Bi or Po weren't tested."}, "notes": ["Spin–orbit coupling is left out. Where an edge is made of the levels of Se, other than s levels, it can change that carrier's mass severalfold, and the other values change with the mass.", "Masses are in electron masses, at the polar phonons' energy from each band edge, and α is the Fröhlich coupling. The model leaves out short-range forces, which can trap a carrier whatever its α.", "The remaining notes are on the crystal's structure and ground state.", "A real form can lie above another if it is made at high pressure or temperature. DFT can also misrank two forms, as r²SCAN puts rutile above anatase, and hcp Co above bcc.", "The gap in r²SCAN+rVV10 is typically 20 to 30% too narrow, by our tests."], "structure": {"cell": {"a": 3.953}, "sites": [["Ba", "1a", 0, 0, 0], ["Se", "1b", 0.5, 0.5, 0.5]], "relaxed_in": "r²SCAN+rVV10", "starting_structure": "a calculated one from the Materials Project"}, "values": {"electron_frohlich_coupling": 2.0, "electron_polaron_binding_meV": 43, "electron_polaron_mass_m_e": 0.62, "hole_frohlich_coupling": 2.14, "hole_polaron_binding_meV": 47, "hole_polaron_mass_m_e": 0.68, "mean_longitudinal_polar_phonon_meV": 21}, "ground_state": {"method": "r²SCAN+rVV10", "program": "dft", "energy_above_hull_meV_per_atom": 154, "magnetic_order": "none"}, "notes_on_the_results": {"notes": ["ε∞ is 6.16 and ε₀ is 23.8, and 1/ε∞ − 1/ε₀, as a mean over directions, is 0.120. The longitudinal polar modes that screen most lie at about 21 meV.", "Electrons, at Γ: the conductivity mass is 0.41, and α uses ⟨√m⟩² = 0.43, over 2 bands. Summed over the polar modes, α is 2.00, and with a mean phonon of 21 meV the length √(ħ/2mω) is 20.4 Å. The polaron is bound by 43.5 meV, and its mass is 0.62. The bands' mixing, which is left out, would make the polaron heavier. By direction and band, the masses run from about 0.20 to 1.3 or more, so one mass stands for them only roughly.", "Holes, at M: the conductivity mass is 0.39, and α uses ⟨√m⟩² = 0.49. Summed over the polar modes, α is 2.14, and with a mean phonon of 21 meV the length √(ħ/2mω) is 19.1 Å. The polaron is bound by 46.6 meV, and its mass is 0.68. With the band's anisotropy, the coupling is taken to add to the polaron's mass as α = 2.76 would in a round band. By direction and band, the masses run from about 0.17 to 1.0 or more, so one mass stands for them only roughly.", "The remaining notes are on the crystal's structure and ground state.", "The crystal lies 154 meV per atom above another structure of this formula, a measured one (COD 9008601) in space group Fm-3m."]}, "run_times": {"this_property": ["r²SCAN+rVV10 finite-difference Γ-point phonons with their ground state (2 atoms, 256 k-points): 12 s on 4 vCPUs (AMD EPYC).", "r²SCAN DFPT permittivity and Born charges with their ground state (2 atoms, 256 k-points, further k-points of its own for the field's response): 13 s on 4 vCPUs (AMD EPYC).", "r²SCAN+rVV10 single point with band energies, 2 runs (2 atoms, 128 k-points, bands at 49 k-points): 6 s each on 4 vCPUs (AMD EPYC).", "Together these used 2.5 vCPU-minutes."]}}